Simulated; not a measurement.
{"formula": "KIO3", "space_group": "R3c", "property": "second-order optical susceptibility", "method": {"name": "r²SCAN perturbation theory to third order, for the electrons at low frequency with the ions held", "program": "The DFT code, with our own scripts for the figures over directions", "known_error": "In our tests on 17 crystals with gaps over 1.5 eV in r²SCAN, a main entry was typically 15% from the one measured with infrared light and at worst 3 times it, in NaNO₂, and small entries were far rougher."}, "notes": ["The response has local fields but no excitons, and keeps r²SCAN's own gap, which is about 3.3 eV on its k-mesh, though a mesh can miss the band edges.", "d is half of χ⁽²⁾, in Voigt's notation with x along a and z along c. Symmetry, and Kleinman's at low frequency, gives the entries that aren't listed, and all change sign in the inverted crystal.", "A powder's d is Kurtz and Perry's root mean square over orientations, which ignores phase matching. The largest d is a size, without its sign.", "The values leave out spin–orbit coupling.", "The remaining notes are on the crystal's structure and ground state.", "The gap in r²SCAN is typically 20 to 30% too narrow, by our tests.", "With spin–orbit coupling a gap in r²SCAN is usually too narrow, so it needn't be nearer the real one than the gap without."], "structure": {"cell": {"a": 6.295, "c": 15.536}, "sites": [["K", "6a", 0, 0, 0], ["I", "6a", 0, 0, 0.2496], ["O", "18b", 0.047, 0.4632, 0.4711]], "relaxed_in": "r²SCAN", "starting_structure": "a calculated one from the Materials Project"}, "values": {"powder_d_pm_per_V": 9.36, "largest_d_with_pump_and_harmonic_polarised_alike_pm_per_V": 12.6, "light_polarised_for_that_d": "at θ = 54° from z and φ = −30° from x", "d_pm_per_V": {"d31": -7.5, "d33": -7.34, "d22": -4.61}, "refractive_indices_for_light_polarised": {"across c": 1.859, "along c": 1.721}, "miller_ratio_pm_per_V": 0.778}, "measured": ["Measured on KIO3 (monoclinic): refractive index 1.832 (single crystal, at 589 nm, greatest principal value).", "Measured on KIO3 (P1): refractive index 1.8317 (at 589 nm, middle principal value).", "Measured on KIO3 (P1): refractive index 1.8343 (at 589 nm, greatest principal value).", "Measured on KIO3 (triclinic, P1): refractive index 1.7 (single crystal, at 500 nm, least principal value).", "Measured on KIO3 (triclinic, P1): refractive index 1.832 (single crystal, at 500 nm, greatest principal value).", "Measured on KIO3 (monoclinic): refractive index 1.828 (single crystal, at 589 nm, middle principal value)."], "ground_state": {"method": "r²SCAN", "program": "dft", "energy_above_hull_meV_per_atom": 0, "magnetic_order": "none"}, "notes_on_the_results": {"notes": ["Miller's ratio is the powder's d over the cube of the mean linear susceptibility. The run bounds its own numerical error at 0.10 pm/V in an entry of d."]}, "run_times": {"this_property": ["r²SCAN DFPT Raman tensors and χ⁽²⁾ with their ground state (10 atoms, 3×3×3 k-mesh, 5×5×5 k-mesh for the density and further k-points of its own for the field's response): 24 s on 16 vCPUs (AMD EPYC)."]}}